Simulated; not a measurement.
{"formula": "Al6C3N2", "space_group": "R-3m", "property": "point defect", "of": {"defect": "P on C's site", "site": ["C", "6c", 0, 0, 0.1349]}, "method": {"name": "r²SCAN supercell at one k-point, searched from several starting structures in PBEsol, corrected for its size, and set against HSE06's band edges", "program": "VASP 6.6.1, with our DFT code for the band edges and the permittivity, and pydefect 0.10.1 for the correction", "known_error": "Twenty donors' levels were 0.15 eV from measured ones on average, but the seven deeper than 0.1 eV were 0.4 off and the worst 1.4; formation energies were 0.5 eV off for Schottky and Frenkel pairs, nearly all in halides, and a like calculation of neutral oxygen vacancies was 0.8 eV off; those tests had no host whose gap r²SCAN closes."}, "caution": "Some of these results are doubtful; see the notes after them.", "structure": {"cell": {"a": 3.257, "c": 40.257}, "sites": [["Al", "6c", 0, 0, 0.0873], ["Al", "6c", 0, 0, 0.1893], ["Al", "6c", 0, 0, 0.3087], ["C", "3a", 0, 0, 0], ["C", "6c", 0, 0, 0.1349], ["N", "6c", 0, 0, 0.2636]], "relaxed_in": "r²SCAN", "starting_structure": "a measured one from the Crystallography Open Database"}, "values": {"host_band_gap_eV": 0.41, "stable_charges": [1, 0], "further_charges_may_be_stable": true, "transition_levels": [{"charges": "+1/0", "above_valence_band_eV": null, "below_conduction_band_eV": null}], "formation_energy_with_fermi_level_at_valence_band_top_eV": {"+1": 1.5, "0": null}, "formation_energy_with_fermi_level_in_mid_gap_eV": 1.7, "growth_for_these_energies": {"favours_the_defect": "most", "chemical_potentials_from_elements_at_0_K_eV": {"P": -1.49, "C": -0.51}, "in_equilibrium_with": ["the phases into which the crystal would decompose, in its place", "elemental Al", "solid AlN from the Materials Project", "solid AlP from the Materials Project"]}}, "ground_state": {"method": "r²SCAN", "program": "our DFT code", "energy_above_hull_meV_per_atom": 101, "magnetic_order": "none"}, "notes_on_the_results": {"notes": ["Charges from +1 to −1 were calculated, in a supercell of 99 atoms whose images lie 9.8 Å apart. There, at one mean-value k-point, away from Γ, VASP relaxed ten defect structures with PBEsol, and then, with r²SCAN, the best at each charge that the defect held. A relaxation stops, often at its first step in the second functional, once it is predicted to gain under 4 meV more in the first or 8 meV in the second, and that gain is counted. One that runs out of steps may have up to 50 meV left. The size correction (after Kumagai and Oba) uses a static permittivity of 12.2 to 13.2 by axis, from our DFT code's perturbation theory with r²SCAN. That functional gives this crystal next to no gap, so the permittivity is a rough one, from a coarse k-mesh that avoids the points of high symmetry, and with the response to a field in HSE06. Of two sites it is on the one that is lowest at a charge of +1, by 0.64 eV in PBEsol. Its other charges were started only there, and on another site its levels may differ.", "Aligned by the mean electrostatic potential, HSE06's valence-band top lies 0.47 eV below r²SCAN's, and its conduction-band bottom 0.08 eV below r²SCAN's, whose gap is 0.02 eV with the supercell's settings. Since its bands meet or nearly do, r²SCAN's edges needn't be the same states as HSE06's, so whatever rests on them is rough. Unless it is said below, a deep level stays put while those edges move, so its depth changes by that edge's shift.", "The level (+1/0) isn't settled: at a charge of 0, not every starting structure settled in the search for a distortion that traps its electron. It isn't known whether the defect can turn negative.", "At a charge of +1, it has 5 Al at 2.18 to 2.46 Å, where C had 5 Al at 1.92 to 2.19 Å.", "These energies put the crystal 101 meV per atom above its competing phases of other formulas, so it is taken as level with them, which narrows the chemical potentials' range or fixes them.", "At a charge of −1 the extra electrons spread widely from each of the search's usual starting structures that settled in PBEsol, whose conduction band lies too low. So four distorted starting structures were relaxed again at a k-point where that band lies 0.40 eV higher. The lowest structure that kept those electrons localised was relaxed in r²SCAN at the usual k-point, and kept them there too.", "These further numbers aren't settled. With a calculated band mass of 0.43 free-electron masses, a hydrogen-like model would bind the electron at a charge of 0 by roughly 0.035 eV.", "These numbers aren't settled, and are only for information. With the Fermi level at the valence-band top, the formation energy came out at 1.87 eV or less at a charge of 0. A bound isn't a run's energy, but that of the next charge with a weakly bound carrier added.", "With the Fermi level at the valence-band top, the formation energy is 3.22 eV at a charge of −1. By these runs that charge is never stable, and in a larger cell the defect may not keep it.", "N₂ is taken as no richer than at 1000 K and 1 bar, and all else is at 0 K. No growth is in equilibrium with so unstable a crystal. Its own atoms' chemical potentials are on average 0.10 eV higher than those that are used, and one element's may be several times that, which would shift the formation energies, but not the levels.", "With so narrow a gap in r²SCAN the bands are far from parabolic, so the band mass is rough, and so is a shallow level's depth. Only the nearest neighbours are listed, so longer bonds may be left out.", "The remaining notes are on the crystal's structure and ground state.", "The ground state's bands, in r²SCAN, touch or overlap only slightly, and that functional can close a real gap."]}, "run_times": {"this_property": ["Our DFT code, r²SCAN single point (11 atoms, 100 k-points): 5 s on 4 vCPUs (AMD EPYC).", "Our DFT code, HSE06 single point (11 atoms, 128 k-points): 14 s on 16 vCPUs (AMD EPYC).", "Our DFT code, r²SCAN single point with band energies (11 atoms, 196 k-points, bands at 4 k-points): 6 s on 4 vCPUs (AMD EPYC).", "Our DFT code, r²SCAN DFPT permittivity and Born charges with their ground state (11 atoms, 100 k-points): 41 s on 16 vCPUs (AMD EPYC).", "Our DFT code, HSE06 DFPT permittivity and Born charges with their ground state (11 atoms, 100 k-points): 31 min on 16 vCPUs (AMD EPYC).", "Our DFT code, r²SCAN DFPT Γ-point phonons with their ground state (11 atoms, 100 k-points): 2.1 min on 16 vCPUs (AMD EPYC).", "pydefect, finite-size charge corrections, 10 runs: 2 to 3 s each on 4 vCPUs (AMD EPYC), summing to 21 s.", "Its runs, timed or not, include those on the perfect crystal, and any on an element, but not those behind its hull of competing phases."]}}